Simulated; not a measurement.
{"formula": "NbFe4Sn", "space_group": "F-43m", "property": "optical response and colour of a metal", "method": {"name": "r²SCAN", "program": "dft", "known_error": "In our tests on 21 metals, its reflectance near 633 nm missed the measured one by 4 percentage points in the median, but by 19 to 28 in copper, TiN and AuAl₂, and in an earlier test by 38 in VN."}, "notes": ["The spectrum is that of independent particles, without local fields or spin–orbit coupling. The free electrons' damping isn't calculated, but taken as 0.1 eV. The transitions between bands are smeared by 0.1 eV, and their lifetimes, which would smooth peaks and dips, are left out.", "A reflectance is a flat surface's at normal incidence, and the colour is that of its mirror reflection in daylight. They and ε are means over polarisations. The film is free-standing and has that mean ε, and the sunlight is AM1.5G. The sphere is far smaller than the wavelength, and a value for a range is a mean over photon energy.", "These are the figures of the magnetic order that is given, and can change much with that order. The plasma energy and colour can be far off if the moments are false.", "The lowest plasmon is taken as the first energy at which ε₁ rises through zero with an ε₂ under 2, or under 5 if that zero is sharp. The strongest peak of energy loss can lie far higher. Over 8 eV ε₁ often grazes zero, so the plasmon can be many eV wide, and another zero could have counted. Its energy hasn't been tested against measurement.", "The remaining notes are on the crystal's structure and ground state.", "r²SCAN puts the magnetic metals Cr, Fe and Co too low in energy beside many of their compounds, so one that has been made can seem unstable, most of all where that element is among its competing phases.", "r²SCAN can give a metal moments that are too large, or that the real one lacks, and can choose the wrong order."], "structure": {"cell": {"a": 6.971}, "sites": [["Nb", "4a", 0, 0, 0], ["Fe", "16e", 0.6252, 0.6252, 0.6252], ["Sn", "4c", 0.25, 0.25, 0.25]], "relaxed_in": "r²SCAN", "starting_structure": "a calculated one from the Open Quantum Materials Database"}, "values": {"unscreened_plasma_energy_of_free_electrons_eV": 1.62, "lowest_plasmon_eV": 18.18, "interband_onset_eV": null, "reflectance_percent": {"450 nm": 53, "550 nm": 57, "633 nm": 58, "650 nm": 57}, "permittivity_at_633_nm": {"ε1": 3.3, "ε2": 29}, "interband_ε2": {"0.5 eV": 45, "0.75 eV": 46, "1 eV": 65, "1.25 eV": 46, "1.5 eV": 40, "2 eV": 29, "3 eV": 18, "5 eV": 9.3}, "colour_CIELAB": {"L*": 80, "a*": 1, "b*": 3, "C*": 3}, "sunlight_absorbed_by_an_opaque_piece_percent": 40, "daylight_through_a_10_nm_film_percent": 18, "absorption_of_a_small_sphere_in_water_um2_per_um3": {"400 to 700 nm": 12, "700 to 1350 nm": 3.5}, "mean_interband_ε2_from_800_to_2500_nm": 50}, "ground_state": {"method": "r²SCAN", "program": "dft", "energy_above_hull_meV_per_atom": 17, "magnetic_order": "ferrimagnetic"}, "notes_on_the_results": {"notes": ["The mean ε₁ first rises through zero at 1.70 eV, but with an ε₂ of 26 that is too damped to count as a plasmon. The lowest zero that is sharp, or has little loss, is the plasmon at 18.18 eV.", "Up to 8 eV, the mean ε₂ of the transitions between bands has local peaks of 65 at 1.0 eV and 6.5 at 7.5 eV. It is already over 1 at 0.3 eV, the lowest energy that is looked at, so no onset is given. A clear window, in which it stays under 1 just above the plasmon, is looked for only where the plasmon lies under 5 eV.", "The absorption of a small sphere of it in water has no strong, clear peak between 0.5 and 5 eV, but rises to 57 μm² per μm³ by 5 eV. The sphere's plasmon needs ε₁ near −3.5 and a small ε₂."]}, "run_times": {"this_property": ["r²SCAN single point with independent-particle optics (6 atoms, 1,024 k-points, 104 bands, k·p interpolation between the k-points, spin-polarised): 85 s on 4 vCPUs (AMD EPYC)."]}}